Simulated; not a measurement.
{"material": "amorphous SiO₂/largely crystalline HfO₂ with an oxide layer of 75% Zr and 25% B", "family": "dipole layers between amorphous silica and largely crystalline hafnia", "design": {"dopant": "B", "codopant": "Zr", "share": 75}, "added_cations_1e14_per_cm2": {"B": 1.81, "Zr": 5.44}, "method": "Learned potentials made this structure. NEP89 quenched the two films, and PET-MAD relaxed them, and then, with every mass set to 25 u, melted the middle of the stack at 5000 K, held it at 3200 K for 4.5 ps, cooled it to 1400 K in 9 ps and then to 100 K, and relaxed it. r²SCAN at 500 eV (PAW, Γ point, dipole correction) then relaxed it for up to 12 steps, towards 0.12 eV/Å. Atoms tagged 0 stayed where the potentials put them, and those tagged 2 moved as one body. The undoped stacks' and crystalline oxides' values were calculated beforehand in the DFT code, with the same PAW files. A threshold shift is the vacuum step of a blank, which is the same stack with a layer of HfO₂, less this stack's.", "check_against_measurements": "This method missed its check: for six elements, differences between mean shifts were 0.32 V off, where 0.25 was allowed and predicting no change gives 0.44. That supports a large change's direction, and not its size. The other quantities are unchecked. No measured shift was compared for B. No measured shift was compared for Zr.", "limits": "There is no silicon channel, gate metal or fixed charge, and the layer was put at the interface by hand. The potentials have no explicit long-range electrostatics. PET-MAD's energies favour large dipoles more than r²SCAN's do, so it probably exaggerates differences between layers. The slab's free faces can set its gap. The melt's height is fixed by an assumed volume for each oxide, which the added thickness mostly repeats.", "note": "This is one small glass. Its step scatters from glass to glass by 0.6 to 1.2 V, depending on the layer, so only the mean of many is a prediction. A state's shares are as the DFT code divides it among the atoms, and another division would give other shares.", "zero_of_the_shifts": "The blank only adds HfO₂ to HfO₂, which should shift nothing, yet its vacuum step lies 0.26 ± 0.05 V from that of the stack with no layer, for an unknown cause. So the zero of these shifts is unsure by about that much, and those from the blank were mostly more negative than the measured ones. This layer's mean shift is negative from the blank and positive from the stack with no layer, so the calculation doesn't show which way it moves a threshold.", "threshold_shift_of_all_cells_V": {"mean": -0.106, "standard_error": 0.074, "cells": 128, "mean_from_the_stack_with_no_layer": 0.158}, "r2SCAN": {"vacuum_step_hafnia_less_silica_eV": -0.659, "slab_gap_eV": 4.038, "highest_filled_state_shares": {"O": 0.96, "Si": 0.0, "Hf": 0.04, "Zr": 0.0, "B": 0.0}, "lowest_empty_state_shares": {"O": 0.35, "Si": 0.01, "Hf": 0.15, "Zr": 0.48, "B": 0.0}, "threshold_shift_V": -0.764, "largest_force_left_eV_per_angstrom": 0.982, "dopants": {"B": {"effective_coordination_number": 2.98, "oxygen_bond_angstrom": 1.369, "share_of_its_oxygens_on_Si": 0.5, "share_of_its_oxygens_on_Hf": 0.17}, "Zr": {"effective_coordination_number": 4.71, "oxygen_bond_angstrom": 2.043, "share_of_its_oxygens_on_Si": 0.42, "share_of_its_oxygens_on_Hf": 0.42}}, "Si_O_Si_bridges": 41, "oxygens_on_one_Si": 14, "O_O_bonds": 0}, "structure_from_the_learned_potentials": {"cell_angstrom": [10.5, 10.5, 29.0], "elements": "O O Si O O O O O O Si Si O Si Si Si O O O Si O O O Si O O O Si Si O O Si O O O Si O Si O O Si O O O O O Si O Si O Si Si O O Si Si Si O O O O O Si O O O O Si Si O O O O Hf Hf O Hf O O Hf O Hf O O Hf Hf O Hf O Hf O O O O O O Hf O O O O O Hf O Hf O O Hf Hf O O Hf O O O O O O O O O Hf O O O O Hf O O Hf Hf Hf O O Hf O Hf Hf O O O O O Hf O O Zr Zr Zr O O O O O O Zr B O O Zr O O O O Zr O B O", "tags": "10000100011111010100010000011110100100011101110110011100100100010010101011121212111122212122221111112211112121212221212212112212111122222222112211111111111111111111111", "positions_angstrom": [[5.259, 4.595, 10.113], [2.27, 1.735, 8.355], [4.449, 5.534, 6.157], [8.019, 7.15, 5.165], [8.524, 3.012, 6.389], [0.132, 5.998, 10.81], [5.318, 6.712, 5.416], [0.569, 9.319, 8.605], [6.514, 10.289, 7.655], [2.796, 0.75, 9.584], [3.744, 7.713, 12.545], [6.012, 8.674, 9.842], [3.033, 2.116, 14.85], [3.608, 7.292, 15.491], [6.81, 8.898, 8.472], [7.164, 10.492, 14.549], [5.598, 1.404, 5.792], [8.348, 9.033, 9.079], [6.651, 0.181, 6.057], [6.735, 7.722, 7.363], [9.37, 0.597, 7.808], [2.175, 7.819, 12.24], [8.494, 4.187, 7.502], [1.124, 5.967, 8.28], [9.398, 8.479, 6.856], [2.342, 7.92, 7.134], [1.857, 1.486, 6.767], [10.209, 3.097, 9.926], [3.908, 1.376, 10.614], [4.373, 6.238, 12.176], [6.832, 0.809, 13.153], [7.057, 4.287, 8.202], [0.787, 4.877, 13.022], [2.818, 5.676, 6.063], [5.484, 4.293, 8.547], [7.064, 9.225, 17.641], [4.62, 2.615, 6.29], [8.17, 0.663, 5.62], [8.886, 5.684, 7.086], [6.147, 8.906, 11.454], [4.014, 8.019, 14.138], [7.641, 7.755, 15.682], [1.88, 10.378, 6.535], [6.843, 7.702, 12.299], [1.185, 3.772, 9.9], [1.318, 5.394, 9.792], [4.791, 5.529, 7.753], [4.065, 5.015, 11.146], [6.918, 10.272, 11.888], [1.972, 9.331, 7.769], [1.638, 6.504, 6.814], [10.145, 1.521, 10.121], [4.086, 3.257, 15.2], [10.022, 5.017, 12.023], [9.27, 1.555, 6.485], [6.573, 7.714, 5.743], [4.571, 8.919, 11.858], [0.367, 1.914, 6.208], [4.869, 4.063, 5.558], [5.387, 1.542, 12.872], [4.868, 2.918, 7.891], [9.285, 6.987, 6.203], [3.149, 9.836, 8.761], [1.156, 9.802, 14.239], [9.59, 3.572, 8.53], [6.321, 9.27, 5.27], [4.033, 2.026, 12.131], [9.541, 9.507, 8.112], [1.643, 0.388, 10.674], [3.066, 2.214, 5.97], [2.83, 5.623, 10.283], [0.346, 6.641, 5.812], [5.053, 4.356, 19.623], [8.254, 4.799, 19.584], [9.164, 3.288, 18.645], [3.163, 0.73, 22.298], [6.472, 0.438, 20.094], [8.413, 9.822, 21.819], [4.874, 9.639, 19.698], [6.661, 7.417, 23.832], [10.15, 1.667, 18.309], [0.233, 8.282, 19.229], [10.209, 5.366, 20.123], [6.578, 1.571, 18.458], [10.162, 5.978, 22.309], [3.159, 4.604, 23.783], [8.416, 3.313, 23.406], [8.338, 0.934, 17.549], [4.914, 8.565, 23.403], [10.147, 9.02, 16.623], [1.414, 7.094, 22.017], [4.911, 1.848, 22.012], [4.913, 7.096, 22.014], [3.16, 9.854, 23.766], [2.776, 5.949, 15.182], [10.297, 7.164, 17.668], [8.75, 5.232, 13.054], [3.188, 0.542, 20.153], [1.552, 0.308, 18.071], [10.351, 0.727, 20.052], [10.161, 7.416, 23.832], [3.163, 5.977, 22.309], [3.02, 8.59, 19.553], [1.562, 4.577, 19.643], [4.906, 6.871, 16.38], [10.335, 6.171, 15.858], [6.662, 5.98, 22.306], [3.182, 1.786, 18.518], [10.166, 2.163, 23.826], [6.86, 2.916, 16.07], [8.413, 8.568, 23.404], [3.283, 3.248, 19.92], [8.418, 4.572, 21.826], [1.417, 1.848, 22.007], [1.408, 9.82, 21.819], [6.543, 5.727, 20.256], [6.665, 9.86, 23.775], [5.269, 7.79, 18.848], [4.918, 9.821, 21.82], [10.167, 4.606, 23.784], [1.329, 9.721, 19.799], [3.163, 2.16, 23.832], [6.747, 3.165, 19.702], [1.482, 6.043, 18.139], [4.908, 4.57, 21.827], [4.912, 3.313, 23.408], [9.541, 7.797, 13.438], [6.663, 4.607, 23.777], [3.378, 6.954, 18.394], [6.726, 7.214, 17.502], [1.493, 9.975, 16.136], [3.181, 5.85, 20.156], [8.411, 7.097, 22.015], [10.165, 0.729, 22.299], [6.663, 2.166, 23.828], [1.413, 8.564, 23.404], [6.663, 0.731, 22.301], [3.165, 7.414, 23.835], [10.162, 9.858, 23.774], [8.414, 1.848, 22.013], [4.935, 2.829, 17.952], [4.061, 5.098, 17.946], [1.415, 3.312, 23.405], [1.413, 4.568, 21.824], [7.814, 2.106, 13.236], [1.044, 5.022, 14.946], [8.187, 9.798, 16.185], [0.507, 8.822, 12.69], [10.108, 10.137, 11.527], [6.622, 5.119, 17.81], [1.357, 2.936, 18.335], [8.534, 6.604, 18.334], [9.861, 3.413, 15.285], [1.55, 2.903, 15.133], [7.804, 6.918, 13.816], [0.281, 2.423, 15.486], [6.716, 5.2, 14.758], [2.928, 1.653, 13.291], [7.913, 3.56, 14.554], [3.847, 3.641, 11.976], [2.954, 0.93, 15.944], [9.481, 3.712, 11.234], [0.082, 1.238, 16.093], [5.385, 4.349, 16.361], [4.799, 0.394, 18.151], [0.283, 0.517, 10.772], [2.7, 8.229, 16.546]]}, "structure_after_r2SCAN": {"cell_angstrom": [10.5, 10.5, 29.0], "elements": "O O Si O O O O O O Si Si O Si Si Si O O O Si O O O Si O O O Si Si O O Si O O O Si O Si O O Si O O O O O Si O Si O Si Si O O Si Si Si O O O O O Si O O O O Si Si O O O O Hf Hf O Hf O O Hf O Hf O O Hf Hf O Hf O Hf O O O O O O Hf O O O O O Hf O Hf O O Hf Hf O O Hf O O O O O O O O O Hf O O O O Hf O O Hf Hf Hf O O Hf O Hf Hf O O O O O Hf O O Zr Zr Zr O O O O O O Zr B O O Zr O O O O Zr O B O", "tags": "10000100011111010100010000011110100100011101110110011100100100010010101011121212111122212122221111112211112121212221212212112212111122222222112211111111111111111111111", "positions_angstrom": [[5.288, 4.606, 10.114], [2.27, 1.735, 8.355], [4.449, 5.534, 6.157], [8.019, 7.15, 5.165], [8.524, 3.012, 6.389], [0.131, 5.925, 10.819], [5.318, 6.712, 5.416], [0.569, 9.319, 8.605], [6.514, 10.289, 7.655], [2.8, 0.748, 9.568], [3.605, 7.774, 12.306], [5.923, 8.62, 9.752], [2.672, 2.085, 14.543], [3.404, 7.245, 15.194], [6.81, 8.898, 8.472], [6.941, 10.456, 14.314], [5.598, 1.404, 5.792], [8.341, 9.028, 9.081], [6.651, 0.181, 6.057], [6.735, 7.722, 7.363], [9.37, 0.597, 7.808], [2.122, 7.818, 11.766], [8.494, 4.187, 7.502], [1.124, 5.967, 8.28], [9.398, 8.479, 6.856], [2.342, 7.92, 7.134], [1.857, 1.486, 6.767], [10.271, 3.063, 9.884], [3.945, 1.459, 10.495], [4.339, 6.323, 12.077], [6.756, 0.836, 12.931], [7.057, 4.287, 8.202], [0.625, 4.945, 13.217], [2.818, 5.676, 6.063], [5.484, 4.293, 8.547], [6.768, 9.332, 17.265], [4.62, 2.615, 6.29], [8.17, 0.663, 5.62], [8.886, 5.684, 7.086], [6.039, 8.935, 11.337], [3.615, 8.098, 13.879], [7.501, 7.744, 15.454], [1.88, 10.378, 6.535], [6.742, 7.745, 12.164], [1.231, 3.754, 9.846], [1.329, 5.37, 9.778], [4.791, 5.529, 7.753], [4.068, 5.055, 11.1], [6.784, 10.328, 11.661], [1.972, 9.331, 7.769], [1.638, 6.504, 6.814], [10.264, 1.493, 10.007], [3.491, 3.37, 15.021], [9.991, 4.95, 12.051], [9.27, 1.555, 6.485], [6.573, 7.714, 5.743], [4.47, 9.004, 11.729], [0.367, 1.914, 6.208], [4.869, 4.063, 5.558], [5.356, 1.645, 12.774], [4.868, 2.918, 7.891], [9.285, 6.987, 6.203], [3.149, 9.836, 8.761], [1.027, 9.569, 13.893], [9.59, 3.572, 8.53], [6.321, 9.27, 5.27], [4.018, 2.086, 12.005], [9.541, 9.507, 8.112], [1.697, 0.35, 10.693], [3.066, 2.214, 5.97], [2.855, 5.603, 10.195], [0.346, 6.641, 5.812], [4.611, 4.385, 19.157], [7.87, 4.896, 19.119], [9.341, 3.43, 18.656], [2.712, 0.773, 21.803], [6.074, 0.576, 19.611], [7.961, 9.865, 21.324], [4.543, 9.729, 19.2], [6.21, 7.46, 23.338], [9.864, 1.691, 17.894], [0.627, 8.054, 18.454], [9.788, 5.677, 19.656], [6.19, 1.641, 17.918], [9.711, 6.021, 21.814], [2.707, 4.647, 23.288], [7.965, 3.356, 22.911], [8.057, 1.082, 17.191], [4.463, 8.608, 22.908], [9.884, 8.917, 16.279], [0.963, 7.137, 21.522], [4.46, 1.892, 21.518], [4.462, 7.139, 21.52], [2.709, 9.897, 23.271], [2.5, 5.938, 14.984], [9.902, 7.072, 17.215], [8.566, 5.118, 12.866], [2.774, 0.602, 19.62], [1.156, 0.336, 17.623], [9.99, 0.631, 19.556], [9.71, 7.459, 23.337], [2.712, 6.02, 21.814], [2.809, 8.626, 19.483], [0.924, 4.454, 19.112], [4.826, 6.786, 15.74], [9.886, 6.025, 15.489], [6.211, 6.023, 21.812], [2.811, 1.831, 17.907], [9.715, 2.206, 23.331], [6.444, 2.863, 15.724], [7.962, 8.611, 22.909], [2.77, 3.281, 19.336], [7.966, 4.615, 21.332], [0.966, 1.891, 21.512], [0.957, 9.862, 21.324], [6.136, 5.778, 19.731], [6.214, 9.903, 23.28], [4.766, 7.936, 18.272], [4.467, 9.864, 21.325], [9.716, 4.649, 23.289], [1.106, 9.731, 19.336], [2.712, 2.203, 23.338], [6.47, 3.281, 19.089], [1.1, 5.746, 17.524], [4.457, 4.613, 21.332], [4.461, 3.356, 22.913], [9.383, 7.658, 13.159], [6.212, 4.65, 23.282], [2.766, 7.08, 18.194], [6.34, 7.279, 17.144], [1.246, 9.833, 15.77], [2.564, 5.777, 19.709], [7.96, 7.14, 21.52], [9.713, 0.772, 21.805], [6.211, 2.209, 23.334], [0.962, 8.606, 22.909], [6.211, 0.774, 21.806], [2.714, 7.457, 23.34], [9.711, 9.901, 23.28], [7.963, 1.891, 21.518], [4.557, 2.951, 17.548], [3.872, 5.378, 17.588], [0.964, 3.355, 22.91], [0.962, 4.611, 21.329], [7.802, 2.055, 13.055], [0.89, 4.806, 15.2], [8.003, 9.815, 15.886], [0.382, 8.593, 12.349], [10.059, 10.04, 11.315], [6.506, 5.196, 17.228], [1.066, 2.948, 17.499], [8.161, 6.795, 18.009], [9.501, 3.235, 15.376], [1.076, 2.629, 14.549], [7.657, 6.831, 13.63], [-0.121, 2.189, 15.114], [6.458, 5.115, 14.363], [2.863, 1.59, 13.022], [7.71, 3.53, 14.346], [3.842, 3.703, 11.96], [2.631, 0.912, 15.652], [9.629, 3.575, 11.27], [-0.323, 0.938, 15.581], [5.067, 4.46, 15.968], [4.452, 0.471, 17.629], [0.322, 0.474, 10.701], [2.523, 8.185, 16.254]]}, "run_times": ["melt and quench of 2 cells with the learned potential PET-MAD, 64 runs (167 atoms): 2,121 to 6,222 s each on 4 vCPUs (AMD EPYC, Intel Xeon).", "r²SCAN relaxation, 128 runs (167 atoms): 126 to 1,137 s each on 16 vCPUs (AMD EPYC, Intel Xeon).", "HSE06 single point, 4 runs (167 atoms): 639 to 1,405 s each on 16 vCPUs (AMD EPYC, Intel Xeon)."]}